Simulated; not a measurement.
{"formula": "Bi2O3", "space_group": "Pbcn", "property": "electric field gradients and quadrupole couplings", "method": {"name": "r²SCAN", "program": "dft", "known_error": "In our tests on 74 crystals, 83 quadrupole couplings of various elements lay typically 10% from the measured ones, and within 25% four times in five, though small ones can be far off."}, "notes": ["The gradients are for atoms at rest. Vzz is the tensor's principal value of largest size. A coupling is the size of eQVzz/h, for the isotope's tabulated quadrupole moment Q (Stone, IAEA, INDC(NDS)-0833, 2021, and for Bi arXiv:2503.19488). A site's number counts its element's sites in the structure's order. The gradients are calculated with harder PAW data than usual, which can change the gradients at elements other than Bi by about a tenth.", "Spin–orbit coupling is left out, which can move the gradients at and beside Bi. In our tests it moved some heavy elements' by next to nothing, and Bi's in Bi₂Se₃ by over half.", "The remaining notes are on the crystal's structure and ground state.", "With spin–orbit coupling a gap in r²SCAN is usually too narrow, so it needn't be nearer the real one than the gap without."], "caution": "Some of these results are doubtful; see the notes after them.", "structure": {"cell": {"a": 12.097, "b": 5.287, "c": 5.511}, "sites": [["Bi", "8d", 0.1248, 0.2052, 0.0533], ["O", "4c", 0, 0.9538, 0.25], ["O", "8d", 0.2006, 0.1166, 0.4098]], "relaxed_in": "r²SCAN", "starting_structure": "a calculated one from the Alexandria database"}, "values": {"sites": {"Bi": {"Vzz_1e21_V_per_m2": -61.7, "asymmetry": 0.27, "Vzz_axis": "at 20° to its shortest bond (to O)", "isotope": "209Bi", "quadrupole_coupling_size_MHz": 629, "highest_NQR_line_MHz": 104}, "O1": {"Vzz_1e21_V_per_m2": 1.85, "asymmetry": 0.97, "isotope": "17O", "quadrupole_coupling_size_MHz": 1.14, "highest_NQR_line_MHz": 0.304}, "O2": {"Vzz_1e21_V_per_m2": -7.84, "asymmetry": 0.76, "isotope": "17O", "quadrupole_coupling_size_MHz": 4.86, "highest_NQR_line_MHz": 1.34}}}, "ground_state": {"method": "r²SCAN", "program": "dft", "energy_above_hull_meV_per_atom": 6, "magnetic_order": "none"}, "notes_on_the_results": {"notes": ["By Löwdin's projections, Bi's p orbital along the axis of Vzz holds 0.72 electrons, and the two across it 0.54 each on average. These counts move charge from anions to cations, so they compare only between sites with like neighbours, and to about 0.03 electron. In our tests an imbalance of under 0.2 electron followed the gradient poorly.", "Where the asymmetry is near 1, Vzz's sign and axis say little.", "The remaining notes are on the crystal's structure and ground state.", "The crystal lies 6 meV per atom above another structure of this formula, a measured one (COD 1526458) in space group P2_1/c.", "Without spin–orbit coupling, a wide gap in r²SCAN of an oxide of Bi is typically within about 10% of the measured edge of absorption."]}, "run_times": {"this_property": ["r²SCAN single point with electric field gradients (20 atoms, 147 k-points, 800 eV cutoff): 25 s on 16 vCPUs (AMD EPYC).", "r²SCAN single point (20 atoms, 147 k-points): 12 s on 16 vCPUs (AMD EPYC).", "Together these used 9.9 vCPU-minutes."]}}